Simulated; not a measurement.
{"formula": "C9H14N4NiS4", "space_group": "P-1", "property": "relaxed structure and formation energy", "method": {"name": "r²SCAN+rVV10", "program": "dft", "known_error": "On molecular and organic crystals with hydrogen in our tests, none with a Hubbard U, it put 14 formation energies 0.1 eV per atom below their measured enthalpies, and made volumes 5% too small, on average. Its competing phases and elements may have used any of our builds. Put on one zero, their energies agreed within 0.13 meV per atom in nine of ten, but about one magnetic run in fifty ended in another state."}, "notes": ["The hull is built from a list of measured and predicted phases of these elements, in the same method. Most of those were relaxed by a learned potential and then loosely by DFT, which in a few left the potential's cell as it was.", "In our tests the cohesive energies of 22 transition metals missed by 0.4 eV per atom on average, and a compound carries its elements' errors in proportion.", "The formation energy leaves out zero-point energy, which matters with so much hydrogen.", "The cohesive energy is relative to free atoms, and not to free molecules.", "An organic compound can lie far above the hull and still keep, since its bonds change only over high barriers.", "The groups are judged by their atoms' distances, and leave out bonds to metals.", "A label such as C1 counts that element's sites, in the structure's order.", "The formation energy is relative to ferromagnetic fcc Ni, graphite, N₂ molecules, H₂ molecules and orthorhombic S₈.", "Our list of phases has no other structure of this formula, so none was compared.", "In a crystal of molecules, the gap in r²SCAN+rVV10 was typically 35 to 45% narrower than by G₀W₀ in our tests."], "values": {"formation_energy_eV_per_atom": -0.047, "energy_above_hull_meV_per_atom": 224, "cohesive_energy_eV_per_atom": 4.37, "band_gap_eV": 2.06, "gap_is_direct": false, "least_direct_gap_eV": 2.1, "density_g_per_cm3": 1.82, "volume_Å3_per_atom": 10.43, "magnetic_order": "none", "covalent_groups_of_non_metals_per_formula_unit": {"C9H14N4S4": 1}, "dimensions_of_bonding": 0, "is_polar": false, "nearest_neighbours_Å": {"C–H": 1.09, "C–N": 1.29, "C–S": 1.72, "Ni–N": 1.88}, "neighbours": {"Ni": "2 N at 1.88 and 1.89 Å (97° apart) and 2 S at 2.13 Å [NiN₂S₂ square, angles 86 to 97°]", "C1 and C9": "3 H at 1.09 Å and 1 C at 1.49 Å", "C2 and C8": "1 N at 1.29 to 1.30 Å and 2 S at 1.72 to 1.75 Å", "C3 and C6": "1 N at 1.30 Å and 2 C at 1.48 to 1.49 Å", "C4": "2 H at 1.10 Å (103° apart) and 2 C at 1.48 Å (C–C–C 124°)", "C5 and C7": "3 H at 1.09 Å and 1 S at 1.80 Å", "N1 and N4": "1 C at 1.29 to 1.30 Å and 1 N at 1.39 to 1.40 Å (C–N–N 113°)", "N2 and N3": "1 C at 1.30 Å, 1 N at 1.39 to 1.40 Å (C–N–N 113°) and 1 Ni at 1.88 to 1.89 Å", "H1, H2, H3, H4, H5, H6, H7, H8, H9, H10, H11, H12, H13 and H14": "1 C at 1.09 to 1.10 Å", "S1 and S3": "1 C at 1.72 to 1.73 Å and 1 Ni at 2.13 Å (C–S–Ni 95 to 96°)", "S2 and S4": "2 C at 1.74 to 1.80 Å (103° apart)"}, "shortest_distances_of_other_pairs_Å": {"Ni–Ni": 3.85}, "lowest_mixture_of_other_formulas": [{"formula": "(NH4)2S", "space_group": "Fm-3m", "share_of_atoms": 0.544, "formation_energy_eV_per_atom": -0.377, "structure_is_from": "OQMD"}, {"formula": "C", "share_of_atoms": 0.271}, {"formula": "NiS2", "space_group": "Pa-3", "share_of_atoms": 0.094, "formation_energy_eV_per_atom": -0.46, "structure_is_from": "the Materials Project"}, {"formula": "C3H6N6", "space_group": "P2_1/c", "share_of_atoms": 0.052, "formation_energy_eV_per_atom": -0.23}, {"formula": "(NH4)2S5", "space_group": "P2_1/c", "share_of_atoms": 0.039, "formation_energy_eV_per_atom": -0.3, "structure_is_from": "the Materials Project"}], "energy_above_that_mixture_meV_per_atom": 224}, "structure": {"cell": {"a": 7.554, "b": 8.694, "c": 11.064, "alpha": 105.37, "beta": 103.74, "gamma": 96.82}, "sites": [["Ni", "2i", 0.1689, 0.386, 0.4227], ["C", "2i", 0.0207, 0.7289, 0.2263], ["C", "2i", 0.0887, 0.7425, 0.8326], ["C", "2i", 0.1042, 0.6544, 0.3275], ["C", "2i", 0.2267, 0.7691, 0.4517], ["C", "2i", 0.2427, 0.0634, 0.9803], ["C", "2i", 0.3274, 0.7196, 0.5629], ["C", "2i", 0.3444, 0.4735, 0.0845], ["C", "2i", 0.4066, 0.3971, 0.6706], ["C", "2i", 0.4444, 0.855, 0.6787], ["N", "2i", 0.0591, 0.5866, 0.8124], ["N", "2i", 0.0665, 0.4988, 0.3084], ["N", "2i", 0.3147, 0.5686, 0.5604], ["N", "2i", 0.4225, 0.5479, 0.6743], ["H", "2i", 0.0395, 0.6666, 0.1321], ["H", "2i", 0.0827, 0.8573, 0.2547], ["H", "2i", 0.1026, 0.0885, 0.9687], ["H", "2i", 0.129, 0.2832, 0.7867], ["H", "2i", 0.1423, 0.855, 0.4899], ["H", "2i", 0.2482, 0.4151, 0.1257], ["H", "2i", 0.2678, 0.5034, -0.0005], ["H", "2i", 0.2987, 0.0891, 0.904], ["H", "2i", 0.332, 0.1386, 0.0756], ["H", "2i", 0.3304, 0.8469, 0.4277], ["H", "2i", 0.4028, 0.8492, 0.7656], ["H", "2i", 0.4304, 0.9721, 0.6629], ["H", "2i", 0.41, 0.1571, 0.3033], ["H", "2i", 0.4396, 0.3949, 0.0576], ["S", "2i", 0.0173, 0.1661, 0.2778], ["S", "2i", 0.2463, 0.8573, 0.9822], ["S", "2i", 0.2678, 0.2372, 0.5394], ["S", "2i", 0.4734, 0.6634, 0.2009]], "relaxed_in": "r²SCAN+rVV10", "before_relaxation": {"source": "a measured one from the Crystallography Open Database", "space_group": "P-1", "cell": {"a": 7.659, "b": 8.759, "c": 11.377, "alpha": 104.32, "beta": 104.61, "gamma": 96.57}, "sites": [["Ni", "2i", 0.1733, 0.3925, 0.4252], ["C", "2i", 0.0146, 0.7414, 0.2374], ["C", "2i", 0.0814, 0.7276, 0.8252], ["C", "2i", 0.1, 0.6626, 0.3339], ["C", "2i", 0.2232, 0.7741, 0.4552], ["C", "2i", 0.2412, 0.0429, 0.9733], ["C", "2i", 0.3259, 0.7222, 0.5635], ["C", "2i", 0.3487, 0.4686, 0.0915], ["C", "2i", 0.4085, 0.4026, 0.6689], ["C", "2i", 0.4411, 0.8566, 0.6766], ["N", "2i", 0.0562, 0.5751, 0.8056], ["N", "2i", 0.0688, 0.5091, 0.3144], ["N", "2i", 0.3143, 0.5736, 0.5602], ["N", "2i", 0.4235, 0.5504, 0.6734], ["H", "2i", 0.0514, 0.7028, 0.1604], ["H", "2i", 0.0557, 0.8579, 0.2714], ["H", "2i", 0.1158, 0.0642, 0.9558], ["H", "2i", 0.1195, 0.2848, 0.783], ["H", "2i", 0.1477, 0.8482, 0.4892], ["H", "2i", 0.2686, 0.4138, 0.1293], ["H", "2i", 0.2742, 0.487, 0.0143], ["H", "2i", 0.295, 0.0633, 0.9078], ["H", "2i", 0.3157, 0.1134, 0.0564], ["H", "2i", 0.3162, 0.8397, 0.4322], ["H", "2i", 0.3993, 0.8529, 0.7506], ["H", "2i", 0.4289, 0.9596, 0.6591], ["H", "2i", 0.4299, 0.155, 0.3063], ["H", "2i", 0.437, 0.4019, 0.0702], ["S", "2i", 0.0254, 0.1766, 0.2808], ["S", "2i", 0.2362, 0.8363, 0.9728], ["S", "2i", 0.2758, 0.2431, 0.5408], ["S", "2i", 0.4706, 0.6581, 0.2028]]}}, "measured": ["Measured at 190 K: a = 7.659 Å, b = 8.759 Å, c = 11.377 Å, α = 104.32°, β = 104.61° and γ = 96.57° (Bilyj et al., Dalton transactions, 2021; COD 7706007). The relaxed volume is 5.0% smaller. In the measured cell, the relaxed fractional coordinates put every atom but H within 0.19 Å of its measured place, and every H within 0.38 Å. A measured place of H is often rough, above all where it was found with X-rays, which hardly see H and put it too near the atom that it is bonded to."], "notes_on_the_results": {"notes": ["DFT reaches this structure both by itself and after a learned potential has taken the relaxation's first steps. No distortion of lower symmetry was looked for, except any that an order of spins or orbitals brings, so the crystal may be unstable against one.", "Its volume ends 5% smaller than in the measured structure from which it began. The calculation leaves out thermal and zero-point expansion.", "The strongest bonds, judged by their lengths, form separate NiC₉N₄H₁₄S₄ groups, and the shortest contact between those is H–H at 2.30 Å. Between atoms other than H it is C–C at 3.37 Å.", "No moments survive from a start with parallel spins.", "The band gap is indirect, from the zone-boundary point k = (0.5, 0, −0.5) to the zone-boundary point k = (0, 0.5, −0.5). The least direct gap lies at a point near k = (0.46, 0.45, −0.44). Here k is in the reciprocal axes of the conventional cell."]}, "run_times": {"relaxation_and_ground_state": ["The learned potential PET-OMat, first guess at the structure, which DFT may not use (64 atoms): 31 s on 4 vCPUs (Intel Xeon).", "r²SCAN+rVV10 single point, 2 runs (64 atoms, spin-polarised): 15 s (12 k-points) and 16 s (18 k-points) on 16 vCPUs (AMD EPYC).", "r²SCAN+rVV10 relaxation, 5 runs (64 atoms): from 16 s (12 k-points, 9 steps) to 28 s (12 k-points, 14 steps) on 16 vCPUs (AMD EPYC), summing to 1.7 min.", "r²SCAN+rVV10 single point with band energies, 3 runs (64 atoms, 18 k-points): from 19 s (bands at 45 k-points) to 37 s (bands at 93 k-points) on 16 vCPUs (AMD EPYC), summing to 85 s.", "Together these used 61 vCPU-minutes."]}}